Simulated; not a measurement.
{"formula": "ZnS", "space_group": "P3m1", "property": "electric field gradients and quadrupole couplings", "method": {"name": "r²SCAN", "program": "dft", "known_error": "In our tests on 74 crystals, 83 quadrupole couplings of various elements lay typically 10% from the measured ones, and within 25% four times in five, though small ones can be far off."}, "notes": ["The gradients are for atoms at rest. Vzz is the tensor's principal value of largest size. A coupling is the size of eQVzz/h, for the isotope's tabulated quadrupole moment Q (Stone, IAEA, INDC(NDS)-0833, 2021). A site's number counts its element's sites in the structure's order.", "The remaining notes are on the crystal's structure and ground state.", "The gap in r²SCAN is typically 20 to 30% too narrow, by our tests."], "structure": {"cell": {"a": 3.809, "c": 43.621}, "sites": [["Zn", "1a", 0, 0, 0], ["Zn", "1a", 0, 0, 0.143], ["Zn", "1a", 0, 0, 0.286], ["Zn", "1a", 0, 0, 0.5715], ["Zn", "1a", 0, 0, 0.7145], ["Zn", "1b", "1/3", "2/3", 0.0714], ["Zn", "1b", "1/3", "2/3", 0.2145], ["Zn", "1b", "1/3", "2/3", 0.4288], ["Zn", "1b", "1/3", "2/3", 0.643], ["Zn", "1b", "1/3", "2/3", 0.8572], ["Zn", "1c", "2/3", "1/3", 0.3573], ["Zn", "1c", "2/3", "1/3", 0.5002], ["Zn", "1c", "2/3", "1/3", 0.7858], ["Zn", "1c", "2/3", "1/3", 0.9287], ["S", "1a", 0, 0, 0.0535], ["S", "1a", 0, 0, 0.1966], ["S", "1a", 0, 0, 0.3395], ["S", "1a", 0, 0, 0.625], ["S", "1a", 0, 0, 0.7679], ["S", "1b", "1/3", "2/3", 0.125], ["S", "1b", "1/3", "2/3", 0.2681], ["S", "1b", "1/3", "2/3", 0.4824], ["S", "1b", "1/3", "2/3", 0.6966], ["S", "1b", "1/3", "2/3", 0.9108], ["S", "1c", "2/3", "1/3", 0.4108], ["S", "1c", "2/3", "1/3", 0.5537], ["S", "1c", "2/3", "1/3", 0.8393], ["S", "1c", "2/3", "1/3", 0.9822]], "relaxed_in": "r²SCAN", "starting_structure": "a calculated one from the Materials Project"}, "values": {"sites": {"Zn1": {"Vzz_1e21_V_per_m2": 0.042, "asymmetry": 0.0, "Vzz_axis": "along c (towards a neighbouring S)", "isotope": "67Zn", "quadrupole_coupling_size_MHz": 0.123, "highest_NQR_line_MHz": 0.037}, "Zn2": {"Vzz_1e21_V_per_m2": 0.0}, "Zn3": {"Vzz_1e21_V_per_m2": 0.053, "asymmetry": 0.0, "Vzz_axis": "along c (towards a neighbouring S)", "isotope": "67Zn", "quadrupole_coupling_size_MHz": 0.156, "highest_NQR_line_MHz": 0.047}, "Zn4": {"Vzz_1e21_V_per_m2": 0.043, "asymmetry": 0.0, "Vzz_axis": "along c (towards a neighbouring S)", "isotope": "67Zn", "quadrupole_coupling_size_MHz": 0.128, "highest_NQR_line_MHz": 0.038}, "Zn5": {"Vzz_1e21_V_per_m2": 0.056, "asymmetry": 0.0, "Vzz_axis": "along c (towards a neighbouring S)", "isotope": "67Zn", "quadrupole_coupling_size_MHz": 0.166, "highest_NQR_line_MHz": 0.05}, "Zn6": {"Vzz_1e21_V_per_m2": -0.039, "asymmetry": 0.0, "Vzz_axis": "along c (towards a neighbouring S)", "isotope": "67Zn", "quadrupole_coupling_size_MHz": 0.114, "highest_NQR_line_MHz": 0.034}, "Zn7": {"Vzz_1e21_V_per_m2": -0.032, "asymmetry": 0.0, "Vzz_axis": "along c (towards a neighbouring S)", "isotope": "67Zn", "quadrupole_coupling_size_MHz": 0.096, "highest_NQR_line_MHz": 0.029}, "Zn8": {"Vzz_1e21_V_per_m2": -0.06, "asymmetry": 0.0, "Vzz_axis": "along c (towards a neighbouring S)", "isotope": "67Zn", "quadrupole_coupling_size_MHz": 0.176, "highest_NQR_line_MHz": 0.053}, "Zn9": {"Vzz_1e21_V_per_m2": -0.06, "asymmetry": 0.0, "Vzz_axis": "along c (towards a neighbouring S)", "isotope": "67Zn", "quadrupole_coupling_size_MHz": 0.177, "highest_NQR_line_MHz": 0.053}, "Zn10": {"Vzz_1e21_V_per_m2": -0.061, "asymmetry": 0.0, "Vzz_axis": "along c (towards a neighbouring S)", "isotope": "67Zn", "quadrupole_coupling_size_MHz": 0.181, "highest_NQR_line_MHz": 0.054}, "Zn11": {"Vzz_1e21_V_per_m2": 0.042, "asymmetry": 0.0, "Vzz_axis": "along c (towards a neighbouring S)", "isotope": "67Zn", "quadrupole_coupling_size_MHz": 0.125, "highest_NQR_line_MHz": 0.037}, "Zn12": {"Vzz_1e21_V_per_m2": 0.056, "asymmetry": 0.0, "Vzz_axis": "along c (towards a neighbouring S)", "isotope": "67Zn", "quadrupole_coupling_size_MHz": 0.165, "highest_NQR_line_MHz": 0.049}, "Zn13": {"Vzz_1e21_V_per_m2": 0.043, "asymmetry": 0.0, "Vzz_axis": "along c (towards a neighbouring S)", "isotope": "67Zn", "quadrupole_coupling_size_MHz": 0.127, "highest_NQR_line_MHz": 0.038}, "Zn14": {"Vzz_1e21_V_per_m2": 0.054, "asymmetry": 0.0, "Vzz_axis": "along c (towards a neighbouring S)", "isotope": "67Zn", "quadrupole_coupling_size_MHz": 0.161, "highest_NQR_line_MHz": 0.048}, "S1": {"Vzz_1e21_V_per_m2": 0.078, "asymmetry": 0.0, "isotope": "33S", "quadrupole_coupling_size_MHz": 0.132, "highest_NQR_line_MHz": 0.066}, "S2": {"Vzz_1e21_V_per_m2": 0.29, "asymmetry": 0.0, "isotope": "33S", "quadrupole_coupling_size_MHz": 0.483, "highest_NQR_line_MHz": 0.242}, "S3": {"Vzz_1e21_V_per_m2": 0.019, "asymmetry": 0.0, "isotope": "33S", "quadrupole_coupling_size_MHz": 0.031, "highest_NQR_line_MHz": 0.016}, "S4": {"Vzz_1e21_V_per_m2": 0.086, "asymmetry": 0.0, "isotope": "33S", "quadrupole_coupling_size_MHz": 0.144, "highest_NQR_line_MHz": 0.072}, "S5": {"Vzz_1e21_V_per_m2": 0.022, "asymmetry": 0.0, "isotope": "33S", "quadrupole_coupling_size_MHz": 0.037, "highest_NQR_line_MHz": 0.019}, "S6": {"Vzz_1e21_V_per_m2": 0.27, "asymmetry": 0.0, "isotope": "33S", "quadrupole_coupling_size_MHz": 0.457, "highest_NQR_line_MHz": 0.228}, "S7": {"Vzz_1e21_V_per_m2": 0.21, "asymmetry": 0.0, "isotope": "33S", "quadrupole_coupling_size_MHz": 0.358, "highest_NQR_line_MHz": 0.179}, "S8": {"Vzz_1e21_V_per_m2": 0.21, "asymmetry": 0.0, "isotope": "33S", "quadrupole_coupling_size_MHz": 0.349, "highest_NQR_line_MHz": 0.175}, "S9": {"Vzz_1e21_V_per_m2": 0.21, "asymmetry": 0.0, "isotope": "33S", "quadrupole_coupling_size_MHz": 0.349, "highest_NQR_line_MHz": 0.174}, "S10": {"Vzz_1e21_V_per_m2": 0.21, "asymmetry": 0.0, "isotope": "33S", "quadrupole_coupling_size_MHz": 0.348, "highest_NQR_line_MHz": 0.174}, "S11": {"Vzz_1e21_V_per_m2": 0.086, "asymmetry": 0.0, "isotope": "33S", "quadrupole_coupling_size_MHz": 0.144, "highest_NQR_line_MHz": 0.072}, "S12": {"Vzz_1e21_V_per_m2": 0.021, "asymmetry": 0.0, "isotope": "33S", "quadrupole_coupling_size_MHz": 0.036, "highest_NQR_line_MHz": 0.018}, "S13": {"Vzz_1e21_V_per_m2": 0.086, "asymmetry": 0.0, "isotope": "33S", "quadrupole_coupling_size_MHz": 0.145, "highest_NQR_line_MHz": 0.073}, "S14": {"Vzz_1e21_V_per_m2": 0.02, "asymmetry": 0.0, "isotope": "33S", "quadrupole_coupling_size_MHz": 0.034, "highest_NQR_line_MHz": 0.017}}}, "ground_state": {"method": "r²SCAN", "program": "dft", "energy_above_hull_meV_per_atom": 0, "magnetic_order": "none"}, "notes_on_the_results": {"notes": ["At Zn2, Vzz is under 0.005 in size, and is counted as zero."]}, "run_times": {"this_property": ["r²SCAN single point with electric field gradients (28 atoms, 100 k-points): 15 s on 16 vCPUs (AMD EPYC)."]}}